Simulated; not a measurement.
{"formula": "Pr3ReO7", "space_group": "Cmcm", "property": "electric field gradients and quadrupole couplings", "method": {"name": "r²SCAN", "program": "our DFT code", "known_error": "In our tests on 74 crystals, none a known magnet or with a U, 83 quadrupole couplings lay typically 10% from the measured ones, but small ones can be far off, and in four salts with nearly degenerate d orbitals Fe's Mössbauer splittings were mostly 1.6 to 3 times too large."}, "notes": ["The gradients are for atoms at rest. Vzz is the tensor's principal value of largest size. A coupling is the size of eQVzz/h, for the isotope's tabulated quadrupole moment Q (Stone, IAEA, INDC(NDS)-0833, 2021). A site's number counts its element's sites in the structure's order. The gradients are calculated with harder PAW data than usual, which can change the gradients at elements other than Re by about a tenth.", "Spin–orbit coupling is left out, which can move the gradients at and beside Re. In our tests it moved some heavy elements' by next to nothing, and Bi's in Bi₂Se₃ by over half.", "The gradients are those of the magnetic state, whose order, uneven filling of the orbitals or slight distortion can give a site a gradient or an asymmetry that the structure's symmetry forbids. Where it makes a site's atoms differ, the largest is given. An NQR line leaves out the hyperfine field of that order, which would split it.", "Any hyperfine field from the 4f moments of Pr is left out.", "The remaining notes are on the crystal's structure and ground state.", "Pr is calculated as trivalent, with its 4f electrons held in the core, so their moment and levels are left out. Its PAW file is pslibrary's, regenerated with an added f projector that was set by agreement with VASP.", "Pr's filled 4f level can really lie above the anions' bands, and narrow the gap greatly.", "The ground state's values with spin–orbit coupling are our DFT code's without it, plus the changes that VASP finds in r²SCAN, since our DFT code can't add it with our PAW files that hold 4f electrons in the core.", "The magnetic orders were compared without spin–orbit coupling, which is strong on Re, and can change which is lowest.", "r²SCAN can choose the wrong magnetic order, or give one to a crystal that really has none."], "caution": "Some of these results are doubtful; see the notes after them.", "values": {"sites": {"Pr1": {"Vzz_1e21_V_per_m2": null}, "Pr2": {"Vzz_1e21_V_per_m2": null}, "Re": {"Vzz_1e21_V_per_m2": -15.9, "asymmetry": 0.19, "Vzz_axis": "at 77° to its shortest bond (to O)", "isotope": "187Re", "quadrupole_coupling_size_MHz": 745, "highest_NQR_line_MHz": 222}, "O1": {"Vzz_1e21_V_per_m2": 6.81, "asymmetry": 0.32, "isotope": "17O", "quadrupole_coupling_size_MHz": 4.22, "highest_NQR_line_MHz": 1.24}, "O2": {"Vzz_1e21_V_per_m2": 1.48, "asymmetry": 0.93, "isotope": "17O", "quadrupole_coupling_size_MHz": 0.917, "highest_NQR_line_MHz": 0.245}, "O3": {"Vzz_1e21_V_per_m2": -3.79, "asymmetry": 0.56, "isotope": "17O", "quadrupole_coupling_size_MHz": 2.35, "highest_NQR_line_MHz": 0.668}}}, "structure": {"cell": {"a": 11.023, "b": 7.46, "c": 7.688}, "sites": [["Pr", "4a", 0, 0, 0], ["Pr", "8g", 0.2202, 0.3084, 0.25], ["Re", "4b", 0, 0.5, 0], ["O", "4c", 0, 0.4243, 0.25], ["O", "8g", 0.1307, 0.0259, 0.25], ["O", "16h", 0.1244, 0.3168, 0.5384]], "relaxed_in": "r²SCAN", "starting_structure": "a measured one from the Crystallography Open Database"}, "ground_state": {"method": "r²SCAN", "program": "our DFT code", "energy_above_hull_meV_per_atom": 44, "magnetic_order_without_4f_moments": "antiferromagnetic"}, "notes_on_the_results": {"notes": ["In 10²¹ V/m², Vzz comes out as +23.9 (asymmetry 0.95) at Pr1 and −21.1 (asymmetry 0.67) at Pr2. That isn't given as a value, since the 4f electrons are frozen as a round shell, which leaves out their own gradient.", "By Löwdin's projections, Re's d orbitals hold 4.79 electrons, and dxy + dx²−y² − (dxz + dyz)/2 − dz² is −0.43, with z along the axis of Vzz. These counts move charge from anions to cations, so they compare only between sites with like neighbours, and to about 0.03 electron. A positive imbalance makes Vzz more positive, but uneven p orbitals, which aren't counted, often outweigh it.", "Where the asymmetry is near 1, Vzz's sign and axis say little.", "The remaining notes are on the crystal's structure and ground state.", "Without a U, the gap in r²SCAN of a compound with moments on an open d shell can be several times too narrow."]}, "run_times": {"this_property": ["Our DFT code, r²SCAN single point with electric field gradients (22 atoms, 128 k-points, spin-polarised, 800 eV cutoff): 63 s on 16 vCPUs (AMD EPYC).", "Our DFT code, r²SCAN single point (22 atoms, 128 k-points, spin-polarised): 49 s on 16 vCPUs (AMD EPYC).", "Together these used 30 vCPU-minutes."]}}